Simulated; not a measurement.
{"series": "Films of ZrCo2Si2 (ThCr2Si2 type) with diffuse faces", "what_changes": "the face and the current's direction", "about": "These values are gathered from the members' own records, and the series may have further members that aren't given here. A pair of members is compared in the methods that have both. The methods disagree on it if two put it in opposite orders, each by more than any stated margin, and it's otherwise too close to tell if one is within that margin. Signs are counted likewise. A percentage is null where the mean size is within the margin. Agreement between methods doesn't show that they're right.", "quantities": [{"quantity": "the resistivity at 10 nm and 295 K, in µΩ cm", "methods_and_checks": ["Plane-wave PAW DFT, on perfect crystals, each at its functional's own 0 K lattice. Each film or square line is a flawless single crystal at 295 K, with the bulk's bands, and with walls that are assumed to scatter every electron diffusely. Grain boundaries, liners, surface states and confinement are left out, so the narrowest widths only show that model's limit. It's solved in the relaxation-time approximation, in which each state takes the transport time of the nearest patch of the Fermi surface in the bulk's full Boltzmann solution for scattering by phonons. A mean is over 192 evenly spread orientations, as for long grains in series. This model passed its lab check on elemental metals' films. With diffuse faces the main method differed from 16 measured rises in resistivity of thin single-crystal films, of 6 elemental metals and nearly all from one laboratory, by 39% on average (12 too low), where our limit for passing is 50%, and gave about half of the one magnet's. It differed from 12 less certain values by a factor of 1.5 on average. An earlier study of this model missed a stricter limit on more films. Lines are unchecked. No compound has a firm check. The indices count a conventional cell whose a, b and c are 3.72, 3.72 and 9.60 Å."], "members": [{"member": "(001), with the current along [100]", "r²SCAN": 27.4, "PBEsol": 26.7, "RPBE": 29.4, "r²SCAN with spin–orbit coupling": 27.8}, {"member": "(001), with the current at right angles to [100]", "r²SCAN": 27.4, "PBEsol": 26.7, "RPBE": 29.4, "r²SCAN with spin–orbit coupling": 27.8}, {"member": "(100), with the current along [010]", "r²SCAN": 24.6, "PBEsol": 24.2, "RPBE": 26.5, "r²SCAN with spin–orbit coupling": 24.9}, {"member": "(100), with the current at right angles to [010]", "r²SCAN": 10.8, "PBEsol": 10.4, "RPBE": 11.4, "r²SCAN with spin–orbit coupling": 10.9}, {"member": "(110), with the current along [1-10]", "r²SCAN": 23.4, "PBEsol": 23.2, "RPBE": 25.5, "r²SCAN with spin–orbit coupling": 23.7}, {"member": "(110), with the current at right angles to [1-10]", "r²SCAN": 10.9, "PBEsol": 10.6, "RPBE": 11.6, "r²SCAN with spin–orbit coupling": 11.0}, {"member": "(101), with the current along [010]", "r²SCAN": 25.6, "PBEsol": 25.4, "RPBE": 27.7, "r²SCAN with spin–orbit coupling": 25.9}, {"member": "(101), with the current at right angles to [010]", "r²SCAN": 12.9, "PBEsol": 12.5, "RPBE": 13.7, "r²SCAN with spin–orbit coupling": 13.0}, {"member": "(111), with the current along [1-10]", "r²SCAN": 23.9, "PBEsol": 23.5, "RPBE": 25.9, "r²SCAN with spin–orbit coupling": 24.1}, {"member": "(111), with the current at right angles to [1-10]", "r²SCAN": 11.9, "PBEsol": 11.5, "RPBE": 12.6, "r²SCAN with spin–orbit coupling": 12.0}], "agreement": {"margin": 0.2, "all methods": {"on_each_member's_sign": {"agree": 10, "disagree": 0}, "on_each_pair's_order": {"agree": 43, "disagree": 0, "too_close_to_tell": 2}}, "PBEsol against r²SCAN": {"on_each_member's_sign": {"agree": 10, "disagree": 0}, "on_each_pair's_order": {"agree": 43, "disagree": 0, "too_close_to_tell": 2}, "mean_difference": -0.41, "mean_absolute_difference_as_percent_of_the_mean_size": 2.1, "mean_absolute_difference_in_changes_between_members_as_percent_of_their_mean_size": 2.3}, "RPBE against r²SCAN": {"on_each_member's_sign": {"agree": 10, "disagree": 0}, "on_each_pair's_order": {"agree": 43, "disagree": 0, "too_close_to_tell": 2}, "mean_difference": 1.49, "mean_absolute_difference_as_percent_of_the_mean_size": 7.5, "mean_absolute_difference_in_changes_between_members_as_percent_of_their_mean_size": 9.1}, "r²SCAN with spin–orbit coupling against r²SCAN": {"on_each_member's_sign": {"agree": 10, "disagree": 0}, "on_each_pair's_order": {"agree": 43, "disagree": 0, "too_close_to_tell": 2}, "mean_difference": 0.23, "mean_absolute_difference_as_percent_of_the_mean_size": 1.2, "mean_absolute_difference_in_changes_between_members_as_percent_of_their_mean_size": 1.8}}}]}